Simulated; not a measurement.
{"property": "migration barrier of a dopant or an impurity", "host": "SiGe", "host_structure": "ordered zinc-blende", "guest": "V", "defect": "interstitial V", "charge": 2, "unpaired_electrons": 3, "choice_of_charge": "A rough first look in r²SCAN tried the charges +2, +1 and 0. This one was taken as the lowest of those over part of the gap. It needn't be the stable one at a given Fermi level.", "definition": "The highest point of the lowest path that was found on which the guest can travel without end in at least one direction, counted from the defect's lowest form (a form is a relaxed local minimum), at a fixed charge and spin. As for diffusion in equilibrium, the path needn't pass through that form, though a guest that starts there has to get out of it first. The guest may take a host atom's site while that atom stays beside it (within 3.3 Å for the lowest form, unless the path has a lower one, and about 4.7 Å on the way, or 0.3 Å more in the larger cell). It leaves out the energy to form the defect, and any trapping at others.", "method": "Plane-wave PAW DFT in our DFT code, on the host's r²SCAN lattice, with the supercell fixed and all atoms free. Forms were relaxed from many starts and joined by climbing-image elastic bands, in r²SCAN at 420 eV, in 64 sites with 2×2×2 k-points. The search then went on from its low forms and hops in 216 sites with one mean-value k-point. In all it took 93 relaxations and 36 bands in r²SCAN. r²SCAN's barrier is from single points on the deciding structures, at 520 eV with 2×2×2 k-points. HSE06's adds to each of those the change from r²SCAN to HSE06 in the 64-site cell, where both relaxed the forms and the bands. HSE06 had no search of its own. The number of unpaired electrons was held, and a path on which it changes could be lower. A charged cell has a uniform background, and no correction, which would nearly cancel in a barrier. There is no zero-point, thermal, spin–orbit or added dispersion term.", "known_errors": "Against measured barriers of interstitials, r²SCAN missed 13 in covalent semiconductors, mostly silicon, by 0.11 eV on average (at worst 0.75 too low); 5 of H, Li and He in TiO₂, SnO₂ and In₂O₃ by 0.42 eV on average (at worst 1.15 too low); and 10 loosely measured ones, most in nitrides, by 0.43 eV on average (at worst 1.15 too low). HSE06 did about as well. None was of a halogen or in HfO₂, ZrO₂ or Al₂O₃, and a measured barrier can include trapping or be along a harder direction. The search can miss a lower form or path. A second one, with other random starts and twice the effort, moved 3 of 97 barriers by over 0.1 eV. VASP, on the same structures, came within 0.02 eV of 18 r²SCAN barriers of closed-shell defects in hosts with a gap, on average, and 0.11 at worst.", "migration_barrier_eV": {"r2SCAN": 1.45, "HSE06": 1.45}, "r2SCAN_barrier_is_for_travel": "in all three dimensions", "directions": {"about": "These are r²SCAN's as relaxed, and those by extent count from form A. Directions and planes are in the conventional cell, and stand for their equivalents, which together may span more dimensions than one path does. All but the lowest had a lighter search, and so are upper bounds.", "r2SCAN_barriers_by_extent_of_travel_eV": {"in all three dimensions": 1.43}}, "path": {"about": "Structures and energies here are r²SCAN's as relaxed, before the final single points, and energies count from form A. A letter stands for all of a form's copies by symmetry, and a hop may be taken either way. Up to five of the lowest forms are listed, with those on the path. Other atoms than those named may lie well off their sites.", "forms": {"A": {"r2SCAN_energy_eV": 0.0, "is": "V between the sites. Nearest to the guest are 4 Si at 2.50 Å and 6 Ge at 2.81 to 2.82 Å."}, "B": {"r2SCAN_energy_eV": 0.29, "is": "V between the sites. Nearest to the guest are 4 Ge at 2.53 Å and 6 Si at 2.80 to 2.82 Å."}}, "hops": [{"hop": 1, "between": ["A", "B"], "largest_moves": "V by 2.4 Å", "r2SCAN_energies_along_it_eV": [0.0, 0.78, 1.43, 1.36, 0.58, 0.3], "is_the_highest": true, "its_moments_or_occupations_change_on_the_way": true}], "a_sequence_of_hops_that_repeats": [1, 1], "at_the_highest_saddle": "Nearest to the guest are 3 Si at 2.43 to 2.47 Å and 3 Ge at 2.45 to 2.51 Å."}, "other_spins_with_energies_over_this_lowest_form": [{"unpaired_electrons": 1, "lowest_form_eV": {"r2SCAN_in_the_smaller_cell": 0.55}, "top_of_its_path_eV": {"r2SCAN_in_the_smaller_cell": 1.84}}], "r2SCAN_as_relaxed_by_sites_in_the_supercell_eV": {"64": 1.48, "216": 1.43, "64, for the larger cell's form and saddle": 1.48}, "structures": {"about": "The cells are the host's r²SCAN ones. The atoms are those within 4.5 Å of the guest, in Å from it, as r²SCAN relaxed them. The saddle needn't lie beside the lowest form.", "space_group": "F-43m (216)", "conventional_cell_ang": [[5.545, 0.0, 0.0], [0.0, 5.545, 0.0], [0.0, 0.0, 5.545]], "supercell_ang": [[0.0, 0.0, 16.635], [16.635, 0.0, 0.0], [0.0, 16.635, 0.0]], "lowest_form": ["V 0.00 0.00 0.00", "Si -1.44 1.45 -1.45", "Si 1.45 -1.44 -1.45", "Si 1.45 1.45 1.44", "Si -1.44 -1.45 1.45", "Ge -2.81 0.00 0.00", "Ge 0.00 -2.81 0.00", "Ge 0.00 0.00 2.81", "Ge 0.00 0.00 -2.82", "Ge 0.00 2.82 0.00", "Ge 2.82 0.00 0.00"], "highest_saddle": ["V 0.00 0.00 0.00", "Si -0.74 -0.74 2.19", "Ge 0.71 0.72 -2.23", "Si 2.22 -0.82 -0.69", "Si -0.82 2.22 -0.69", "Ge -2.28 0.77 0.72", "Ge 0.77 -2.28 0.72", "Si 2.05 2.05 2.07", "Ge -2.09 -2.08 -2.06", "Ge 3.48 0.67 0.71", "Ge 0.67 3.48 0.71", "Ge 0.68 0.68 3.50", "Si -0.72 -0.72 -3.51", "Si -0.72 -3.53 -0.70", "Si -3.53 -0.71 -0.70"]}, "warnings_in_any_run_including_those_set_aside": {"cutoff_below_recommended": "The cutoff of 420 eV is below the recommended 500 eV.", "changed_orbitals": "An atom's p, d or f electrons moved to other orbitals or atoms between two SCF runs.", "neb_electronic_states": "The barrier may be based on energies from two different electronic states.", "neb_end_point": "The last end point has a residual force of 0.0522 eV/Å, so the barrier from this end point is underestimated.", "barrier_in_doubt": "Irregular forces or failed SCFs left it unclear whether the highest-energy image is a first-order saddle point."}, "run_times": ["a first look at one charge, with several r²SCAN relaxations side by side, in our DFT code (65 atoms): 2,324 s on 16 vCPUs (Intel Xeon).", "a stretch of the search, which is many r²SCAN relaxations and elastic bands, in our DFT code, 11 runs (65 atoms): 1,562 to 8,011 s each on 16 vCPUs (AMD EPYC, Intel Xeon).", "r²SCAN single point, in our DFT code, 6 runs (65 atoms): 56 to 243 s each on 16 vCPUs (AMD EPYC, Intel Xeon).", "a stretch of the search, which is many r²SCAN relaxations and elastic bands, in our DFT code (217 atoms): 3,566 s on 32 vCPUs (AMD EPYC).", "r²SCAN single point, at the higher cutoff and on the finer mesh, in our DFT code, 2 runs (217 atoms): 594 to 948 s each on 16 vCPUs (AMD EPYC).", "relaxations in r²SCAN and then in HSE06, in our DFT code (65 atoms): 427 s on 16 vCPUs (AMD EPYC).", "elastic bands in r²SCAN and then in HSE06, with their ends' relaxations, in our DFT code, 2 runs (65 atoms): 1,777 to 1,828 s each on 32 vCPUs (AMD EPYC).", "HSE06 single point, in our DFT code (65 atoms): 377 s on 16 vCPUs (AMD EPYC)."]}